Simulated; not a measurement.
{"formula": "SrZn2Sb2", "space_group": "P-3m1", "property": "shifts of the vibrations at Γ with pressure", "method": {"name": "harmonic modes at Γ, from force constants by displacements in r²SCAN+rVV10, in cells with 2% less and more volume, with the shape and atoms relaxed", "program": "The DFT code, with our own scripts for the modes and their slopes", "known_error": "In our only test on a metal, Sb, the slope was nearly twice the measured one, while in 14 insulators without moments, half of 62 measured slopes, all under 10 cm⁻¹ per GPa, were met within 0.4."}, "notes": ["A Grüneisen parameter is −d ln ν/d ln V, and a slope is that times the frequency over the bulk modulus, both at zero pressure and 0 K.", "Under 50 cm⁻¹ neither a Grüneisen parameter nor a slope counts as a value, since a small error in the forces can change them much.", "In our tests, two codes' Grüneisen parameters differed by up to 0.15 for lines above 170 cm⁻¹, and mostly by up to 0.4 for those from 90 to 150, and none under 90 was compared. For a line near 90 cm⁻¹ that pressure softens fast, they were −5.9 and −4.4.", "In our tests on 20 non-magnetic metals in r²SCAN, 1.5 times the k-points along each axis changed the highest line's Grüneisen parameter by 3% or less in 18, and by 10 and 14% in the other two.", "The k-points can move a metal's low modes far: in our tests a denser mesh raised one by half in one metal, and made a large imaginary one real in another.", "The values leave out spin–orbit coupling."], "caution": "Some of these results are doubtful; see the notes after them.", "structure": {"cell": {"a": 4.486, "c": 7.684}, "sites": [["Sr", "1a", 0, 0, 0], ["Zn", "2d", "1/3", "2/3", 0.3669], ["Sb", "2d", "1/3", "2/3", 0.729]], "relaxed_in": "r²SCAN+rVV10", "starting_structure": "a measured one from the Crystallography Open Database"}, "values": {"highest_mode_slope_cm-1_per_GPa": 5.7, "highest_mode_gruneisen_parameter": 1.64, "least_gruneisen_parameter_of_modes_from_50_cm-1": 1.2, "modes": [{"frequency_cm-1": 42, "symmetry": "Eg", "allowed_in": "Raman", "gruneisen_parameter": null, "slope_cm-1_per_GPa": null, "kinetic_energy_and_motion": "Sb 61%, Zn 39%"}, {"frequency_cm-1": 98, "symmetry": "A1g", "allowed_in": "Raman", "gruneisen_parameter": 1.2, "slope_cm-1_per_GPa": 2.4, "kinetic_energy_and_motion": "Zn 79%, Sb 21%"}, {"frequency_cm-1": 102, "symmetry": "Eu", "allowed_in": "infrared", "gruneisen_parameter": 2.2, "slope_cm-1_per_GPa": 4.6, "kinetic_energy_and_motion": "Sr 78%, Zn 17%"}, {"frequency_cm-1": 125, "symmetry": "A2u", "allowed_in": "infrared", "gruneisen_parameter": 2.4, "slope_cm-1_per_GPa": 6.0, "kinetic_energy_and_motion": "Sr 51%, Sb 41%"}, {"frequency_cm-1": 140, "symmetry": "A1g", "allowed_in": "Raman", "gruneisen_parameter": 1.7, "slope_cm-1_per_GPa": 4.8, "kinetic_energy_and_motion": "Sb 79%, Zn 21%; stretches Zn–Sb"}, {"frequency_cm-1": 153, "symmetry": "A2u", "allowed_in": "infrared", "gruneisen_parameter": 1.2, "slope_cm-1_per_GPa": 3.8, "kinetic_energy_and_motion": "Zn 64%, Sr 30%"}, {"frequency_cm-1": 166, "symmetry": "Eu", "allowed_in": "infrared", "gruneisen_parameter": 1.6, "slope_cm-1_per_GPa": 5.4, "kinetic_energy_and_motion": "Zn 55%, Sb 42%; stretches Zn–Sb"}, {"frequency_cm-1": 172, "symmetry": "Eg", "allowed_in": "Raman", "gruneisen_parameter": 1.64, "slope_cm-1_per_GPa": 5.7, "kinetic_energy_and_motion": "Zn 61%, Sb 39%; stretches Zn–Sb"}], "bulk_modulus_GPa": 50, "percent_change_of_axes_for_1_percent_of_volume": {"a": 0.3, "c": 0.4}}, "ground_state": {"method": "r²SCAN+rVV10", "program": "dft", "energy_above_hull_meV_per_atom": 0, "magnetic_order": "none"}, "notes_on_the_results": {"notes": ["If it's really a metal, free electrons largely hide the infrared lines.", "In its harmonic spectrum, by frozen waves, a mode at Γ or on the zone's boundary is too soft, beside the calculation's noise, to be sure of its frequency or that it's real.", "The remaining notes are on the crystal's structure and ground state.", "Learned potentials relaxed some other structures of this formula and put them higher, and DFT didn't calculate them, so one may still be lower.", "The ground state's bands, in r²SCAN+rVV10, touch or overlap only slightly, and that functional can close a real gap."]}, "run_times": {"this_property": ["r²SCAN+rVV10 relaxation in a fixed cell, 7 runs (5 atoms, 847 k-points): from 7 s (2 steps) to 13 s (4 steps) on 16 vCPUs (AMD EPYC), summing to 68 s.", "r²SCAN+rVV10 finite-difference Γ-point phonons with their ground state, 3 runs (5 atoms, 847 k-points): 82 to 91 s each on 16 vCPUs (AMD EPYC), summing to 4.3 min.", "Together these used 87 vCPU-minutes."]}}